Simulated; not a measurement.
{"formula": "KSrPSe4", "space_group": "P2_1/m", "property": "refractive index and optical absorption", "method": {"name": "r²SCAN+rVV10 by independent particles, moved to HSE06's gap, without excitons, local fields, phonons or spin–orbit coupling", "program": "dft", "known_error": "In our tests on 54 crystals with direct gaps over 1.2 eV, it missed the refractive index measured below the gap by 3% on average, while Abbe numbers were about a quarter too high, and absorption near the edge was often only half the measured."}, "notes": ["The onsets share the error of HSE06's gap. In our tests on 150 semiconductors to which it gave 1 to 4 eV, HSE06 missed the measured gap by 0.3 eV on average, and was up to about 1 eV too narrow in ionic ones.", "Coordinates of k are in the reciprocal axes of the conventional cell.", "The remaining notes are on the crystal's structure and ground state.", "The gap in r²SCAN+rVV10 is typically 20 to 30% too narrow, by our tests."], "values": {"refractive_index_at_long_wavelengths": 2.21, "electronic_permittivity": 4.9, "refractive_index_at_589_nm": 2.34, "refractive_index_at_589_nm_by_polarisation": {"at 44° from c": 2.28, "at 26° from a": 2.36, "along b": 2.37}, "birefringence_at_long_wavelengths": 0.06, "birefringence_at_589_nm": 0.087, "abbe_number": null, "onset_of_direct_absorption_at_1_per_μm_eV": 2.85, "onset_above_band_gap_eV": 0.36, "onset_of_direct_absorption_at_10_per_μm_eV": 3.45, "direct_absorption_at_589_nm_per_μm": 0, "efficiency_of_an_ideal_solar_cell_0.5_μm_thick_by_direct_absorption_percent": 6.6}, "structure": {"cell": {"a": 6.904, "b": 6.951, "c": 8.912, "beta": 107.52}, "sites": [["K", "2e", 0.276, 0.25, 0.0695], ["Sr", "2e", 0.2318, 0.25, 0.5501], ["P", "2e", 0.7991, 0.25, 0.6983], ["Se", "2e", 0.6023, 0.25, 0.8514], ["Se", "2e", 0.6282, 0.25, 0.4443], ["Se", "4f", 0.0023, -0.0018, 0.7466]], "relaxed_in": "r²SCAN+rVV10", "starting_structure": "a calculated one, made by putting other elements into a structure from the Materials Project or the Crystallography Open Database and relaxing it with the learned potential PET-OMat"}, "ground_state": {"method": "r²SCAN+rVV10", "program": "dft", "energy_above_hull_meV_per_atom": 0, "magnetic_order": "none"}, "notes_on_the_results": {"notes": ["Every transition is moved up by 0.61 eV, which makes the least direct gap 2.49 eV, as in HSE06. That is also its band gap.", "The transition across r²SCAN+rVV10's least direct gap, at the zone-boundary point k = (0.5, 0, 0), is weak: its Kane energy 2|p|²/m is 0.03 eV, as a mean over polarisations. The first transition at that point whose mean Kane energy is 1 eV or more lies 1.59 eV higher.", "Direct absorption that is under 1 per μm, but can still matter in a thick piece, begins at the least direct gap of 2.49 eV.", "Some polarisation reaches 1 per μm at 2.73 eV, and at 3.15 eV all of them do, a spread of 0.42 eV. The first polarisation lies along b and the last at 34° from c, 90° apart.", "Up to 9 eV, the mean ε₂, smoothed by 0.1 eV, has a peak of 7.9 at 7.7 eV.", "The mean index rises by 0.1196 from 656 to 486 nm, for an Abbe number of 11.2, which doesn't count, since the crystal absorbs at or near those wavelengths.", "Sunlight (AM1.5G) offers 6.3 mA/cm² above the band gap of 2.49 eV, of which a film 500 nm thick on a mirror, with no reflection at its front, absorbs 3.3. With only the radiative loss of a perfect absorber with that gap, a film's efficiency would be 6.6%."]}, "run_times": {"this_property": ["HSE06 single point with band energies (14 atoms, 24 k-points, bands at 3 k-points): 36 s on 16 vCPUs (Intel Xeon).", "r²SCAN+rVV10 single point with independent-particle optics (14 atoms, 48 k-points, 24-point k-mesh for the optics, 170 bands, k·p interpolation between the k-points): 2.5 min on 4 vCPUs (Intel Xeon).", "r²SCAN+rVV10 single point with independent-particle optics (14 atoms, 48 k-points, 1 k-point for the optics, 37 empty bands): 72 s on 4 vCPUs (Intel Xeon).", "Together these used 25 vCPU-minutes."]}}